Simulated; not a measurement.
{"formula": "Au6Zn", "space_group": "P4/mmm", "property": "plasma frequency and Fermi velocity", "method": {"name": "r²SCAN", "program": "The DFT code and BoltzTraP2 26.3.1", "known_error": "In our tests on 28 metals, its plasma frequencies missed the measured ones by 13% in the median and were mostly too high, most of all in the magnets Fe and FeSn, at 1.7 and 2.6 times the measured."}, "notes": ["BoltzTraP2 interpolated the bands from 1001 irreducible k-points. The sums over the Fermi surface are at 300 K, without spin–orbit coupling. The plasma frequency is Drude's, unscreened. All electrons are taken to have one mean free path λ, which isn't calculated. Correlations that make electrons heavier are left out."], "caution": "The crystal's structure or ground state is in some doubt; see the notes after the results.", "values": {"plasma_frequency_eV": 6.33, "rms_fermi_velocity_1e5_m_per_s": 10.5, "resistivity_times_mean_free_path_1e-16_ohm_m2": 13.8, "lowest_plasma_frequency_eV": 6.06, "highest_plasma_frequency_eV": 6.84, "resistivity_times_mean_free_path_along_best_axis_1e-16_ohm_m2": 11.9, "resistivity_times_mean_free_path_along_worst_axis_1e-16_ohm_m2": 15.0}, "structure": {"cell": {"a": 3.992, "c": 8.071}, "sites": [["Au", "1a", 0, 0, 0], ["Au", "1d", 0.5, 0.5, 0.5], ["Au", "4i", 0, 0.5, 0.2454], ["Zn", "1b", 0, 0, 0.5]], "relaxed_in": "r²SCAN", "starting_structure": "a calculated one from the Alexandria database"}, "ground_state": {"method": "r²SCAN", "program": "dft", "energy_above_hull_meV_per_atom": 70, "magnetic_order": "none"}, "notes_on_the_results": {"notes": ["The plasma frequency is 6.06 eV in the ab plane and 6.84 along c, with a root mean square of 6.33. On their own k-mesh, these sums have 0.25 states per eV and atom at the Fermi level.", "The resistivity times λ is 15.0 × 10⁻¹⁶ Ω m² in the ab plane and 11.9 along c, with a harmonic mean of 13.8.", "The remaining notes are on the crystal's structure and ground state.", "Another structure of this formula, one from Alexandria in space group R-3m, lies 26 meV per atom below the crystal."]}, "run_times": {"this_property": ["r²SCAN single point with band energies, 2 runs (7 atoms, 384 k-points): 16 s (bands at 65 k-points) and 25 s (bands at 164 k-points) on 4 vCPUs (Intel Xeon).", "r²SCAN single point with band energies, 5 runs (7 atoms, 384 k-points): from 11 s (bands at 369 k-points) to 26 s (bands at 320 k-points) on 16 vCPUs (Intel Xeon), summing to 96 s.", "BoltzTraP2, band interpolation and Boltzmann transport, 4 runs (7 atoms, 4 bands): from 10 s (369 irreducible k-points) to 19 s (1,001 irreducible k-points) on 4 vCPUs (AMD EPYC), summing to 57 s.", "Together these used 32 vCPU-minutes."]}}